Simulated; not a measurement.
{"formula": "Sc2Ni4GaSi3", "space_group": "P-4m2", "property": "plasma frequency and Fermi velocity", "method": {"name": "r²SCAN", "program": "The DFT code and BoltzTraP2 26.3.1", "known_error": "In our tests on 28 metals, its plasma frequencies missed the measured ones by 13% in the median and were mostly too high, most of all in the magnets Fe and FeSn, at 1.7 and 2.6 times the measured."}, "notes": ["BoltzTraP2 interpolated the bands from 2394 irreducible k-points. The sums over the Fermi surface are at 300 K, without spin–orbit coupling. The plasma frequency is Drude's, unscreened. All electrons are taken to have one mean free path λ, which isn't calculated. Correlations that make electrons heavier are left out."], "structure": {"cell": {"a": 3.812, "c": 9.575}, "sites": [["Sc", "2g", 0, 0.5, 0.2477], ["Ni", "1a", 0, 0, 0], ["Ni", "1b", 0.5, 0.5, 0], ["Ni", "2g", 0, 0.5, 0.6395], ["Ga", "1c", 0.5, 0.5, 0.5], ["Si", "1d", 0, 0, 0.5], ["Si", "2g", 0, 0.5, 0.869]], "relaxed_in": "r²SCAN", "starting_structure": "a calculated one from the Alexandria database"}, "values": {"plasma_frequency_eV": 4.75, "rms_fermi_velocity_1e5_m_per_s": 4.68, "resistivity_times_mean_free_path_1e-16_ohm_m2": 10.6, "lowest_plasma_frequency_eV": 3.86, "highest_plasma_frequency_eV": 5.14, "resistivity_times_mean_free_path_along_best_axis_1e-16_ohm_m2": 8.9, "resistivity_times_mean_free_path_along_worst_axis_1e-16_ohm_m2": 17.0}, "ground_state": {"method": "r²SCAN", "program": "dft", "energy_above_hull_meV_per_atom": 22, "magnetic_order": "none"}, "notes_on_the_results": {"notes": ["The plasma frequency is 5.14 eV in the ab plane and 3.86 along c, with a root mean square of 4.75. On their own k-mesh, these sums have 0.55 states per eV and atom at the Fermi level.", "The resistivity times λ is 8.90 × 10⁻¹⁶ Ω m² in the ab plane and 17.0 along c, with a harmonic mean of 10.6."]}, "run_times": {"this_property": ["r²SCAN single point with band energies (10 atoms, 300 k-points, bands at 72 k-points): 17 s on 4 vCPUs (AMD EPYC).", "r²SCAN single point with band energies, 9 runs (10 atoms, 300 k-points): from 12 s (bands at 147 k-points) to 39 s (bands at 1,197 k-points) on 16 vCPUs (AMD EPYC), summing to 3.4 min.", "BoltzTraP2, band interpolation and Boltzmann transport, 5 runs (10 atoms, 7 bands): from 5 s (72 irreducible k-points) to 55 s (2,394 irreducible k-points) on 4 vCPUs (AMD EPYC), summing to 81 s.", "Together these used 60 vCPU-minutes."]}}